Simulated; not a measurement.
{"formula": "MoO3", "space_group": "Pnma", "property": "point defect", "of": {"defect": "interstitial H"}, "method": {"name": "r²SCAN+rVV10 supercell at one k-point, searched from several starting structures in PBEsol, corrected for its size, and set against HSE06's band edges, with the energies of the states that are stable or nearly so from a larger supercell of 256 atoms", "program": "VASP 6.6.1, with our DFT code for the band edges and the permittivity, and pydefect 0.10.1 for the correction", "known_error": "This sort of defect wasn't checked systematically, but donors' levels deeper than 0.1 eV were 0.4 eV from measured ones on average, and anion vacancies' 0.6 eV; formation energies were 0.5 eV off for Schottky and Frenkel pairs, nearly all in halides, and a like calculation of neutral oxygen vacancies was 0.8 eV off; those tests had no larger supercell."}, "notes": ["Charges from +1 to −1 were calculated, in a supercell of 128 atoms whose images lie 10.7 Å apart. There, at one mean-value k-point, away from Γ, VASP relaxed 20 defect structures with PBEsol, and then, with r²SCAN+rVV10, the best at each charge that the defect held. A relaxation stops, often at its first step in the second functional, once it is predicted to gain under 4 meV more in the first or 8 meV in the second, and that gain is counted. One that runs out of steps may have up to 50 meV left. The size correction (after Kumagai and Oba) uses a static permittivity of 7 to 29 by axis.", "Only its likeliest places were calculated, so a lower one may have been missed. Only the nearest neighbours are listed, so longer bonds may be left out. In such a compound of Mo, HSE06's gap may be too wide as well as too narrow, and the levels' depths err with it. The edges' error also passes into the formation energies of charged states, and of those with a shallow or localised carrier.", "The remaining notes are on the crystal's structure and ground state.", "A real form can lie above another if it is made at high pressure or temperature. DFT can also misrank two forms, as r²SCAN puts rutile above anatase, and hcp Co above bcc.", "The gap in r²SCAN+rVV10 is typically 20 to 30% too narrow, by our tests."], "caution": "Some of these results are doubtful; see the notes after them.", "values": {"host_band_gap_eV": 3.27, "stable_charges": [1, 0], "further_charges_may_be_stable": true, "transition_levels": [{"charges": "+1/0", "above_valence_band_eV": 2.14, "below_conduction_band_eV": 1.14, "kind": "electron localised at the defect"}], "formation_energy_with_fermi_level_at_valence_band_top_eV": {"+1": -1.65, "0": 0.48}, "formation_energy_with_fermi_level_in_mid_gap_eV": -0.02, "growth_for_these_energies": {"chemical_potentials_from_elements_at_0_K_eV": {"H": -1.24}, "in_equilibrium_with": ["solid Mo₉O₂₆ from the Materials Project", "solid MoO₃·2H₂O from the Materials Project"]}, "unpaired_electrons": {"+1": 0, "0": 1}, "capture_of_a_carrier": {"charge_before": 0, "captures": "hole", "zero_phonon_line_eV": 2.14, "relaxation_energy_eV": 0.45, "mean_phonon_energy_meV": 81, "huang_rhys_factor": 5.5, "classical_barrier_to_nonradiative_capture_eV": 1.61, "emission_peak_if_radiative_eV": 1.69, "emission_width_at_300_K_eV": 0.47}}, "structure": {"cell": {"a": 13.767, "b": 3.677, "c": 3.906}, "sites": [["Mo", "4c", 0.105, 0.25, 0.0779], ["O", "4c", 0.0889, 0.25, 0.5206], ["O", "4c", 0.2256, 0.25, 0.0345], ["O", "4c", 0.4338, 0.25, 0.4999]], "relaxed_in": "r²SCAN+rVV10", "starting_structure": "a measured one from the Crystallography Open Database"}, "ground_state": {"method": "r²SCAN+rVV10", "program": "our DFT code", "energy_above_hull_meV_per_atom": 24, "magnetic_order": "none"}, "notes_on_the_results": {"notes": ["Aligned by the mean electrostatic potential, HSE06's valence-band top lies 0.65 eV below r²SCAN+rVV10's, and its conduction-band bottom 0.31 eV above r²SCAN+rVV10's, whose gap is 2.32 eV with the supercell's settings. Unless it is said below, a deep level stays put while those edges move, so its depth changes by that edge's shift.", "With r²SCAN+rVV10, VASP also relaxed the states that are stable or nearly so in a larger supercell, of 256 atoms whose images lie 15.6 Å apart, and corrected them likewise. That changed their energies by −0.01 eV at +1, +0.01 eV at 0 and +0.06 eV at 0 with the electron trapped. The results include those changes, while the structures, the relaxation that follows a capture and any other state's energy are the first cell's. Counting from the valence-band top, the first cell alone gave (+1/0) at 2.07 eV.", "At the level (+1/0) the electron is localised on and around one Mo (one with 6 O neighbours). Its energy is taken from the orbital that it fills, in the distorted cell with that orbital empty, since r²SCAN would spread it out, and moves with the conduction-band bottom from r²SCAN to HSE06. It isn't known whether the defect can turn negative, since no starting structure put a second electron into the first one's distortion.", "At a charge of +1, it has 1 O at 1.02 Å. At a charge of 0 the defect has the localised electron. 36% of its orbital is on one Mo, with 25% on another Mo nearby. The first Mo's 6 bonds to O, of 1.66 to 2.39 Å, change by between −0.06 and +0.07 Å.", "By these energies the crystal can't form from O₂ at 1000 K and 1 bar (−1.10 eV for O), so the growth that needs the least of that gas is taken, whether or not it is the best. From H₂ gas at 1000 K and 1 bar, whatever else that would form, H⁺ costs −2.18 eV with the Fermi level at the valence-band top.", "At a charge of 0 the defect can capture a hole from the valence-band top, which frees 2.14 eV. The atoms then move, by 1.6 amu^½ Å in mass-weighted distance, and give 0.45 eV to phonons, so the emission peaks at 1.69 eV. Of that relaxation, 0.19 eV is the correction for the cell's size, mostly for the ions' polarisation beyond it. The motion and its forces are only those within the cell. By the forces that set off that motion, the phonons' mean energy is 81 meV, and so the Huang–Rhys factor is 5.5. That makes the band 0.45 eV wide at half its height in the cold, and 0.47 eV at 300 K. The two states' parabolas cross 1.6 eV up, which is the classical barrier to capture without light. Any error in HSE06's gap passes into these energies. Stiff modes rule the phonons' mean energy, so the Huang–Rhys factor is a lower bound. In our tests in GaN, this method's emission peaks were 0.15 to 0.9 eV too low.", "By this method an electron also traps itself in the perfect crystal, by perhaps 0.24 eV, so no more than the rest of its depth binds it to the defect.", "Steam and hydrogen's other gaseous compounds are counted only as solids at 0 K, so in a crystal that hydrogen reduces easily the true formation energy is higher. With the Fermi level less than 1.65 eV above the valence-band top its energy is below zero, so it would form until it had pushed the Fermi level back.", "The remaining notes are on the crystal's structure and ground state.", "The crystal lies 24 meV per atom above another structure of this formula, in space group P2_1/c."]}, "run_times": {"this_property": ["Our DFT code, r²SCAN single point, 2 runs (16 atoms): 12 s (50 k-points) and 14 s (196 k-points) on 4 vCPUs (Intel Xeon).", "Our DFT code, r²SCAN single point with band energies, 3 runs (16 atoms): from 7 s (50 k-points, bands at 8 k-points) to 12 s (120 k-points, bands at 4 k-points) on 4 vCPUs, summing to 29 s.", "Our DFT code, HSE06 single point with band energies (16 atoms, 50 k-points, bands at 5 k-points): 41 s on 16 vCPUs (AMD EPYC).", "Our DFT code, r²SCAN DFPT Γ-point phonons, permittivity and Born charges with their ground state (16 atoms, 50 k-points, further k-points of its own for the field's response): 2.6 min on 4 vCPUs (Intel Xeon Platinum 8488C).", "pydefect, finite-size charge corrections, 27 runs: 2 to 6 s each on 4 vCPUs (AMD EPYC), summing to 1.7 min.", "Its runs, timed or not, include those on the perfect crystal, and any on an element, but not those behind its hull of competing phases."]}}